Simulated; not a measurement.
{"formula": "TaZn2Ga", "space_group": "P4/mmm", "property": "optical response and colour of a metal", "method": {"name": "r²SCAN", "program": "dft", "known_error": "In our tests on 21 metals, its reflectance near 633 nm missed the measured one by 4 percentage points in the median, but by 19 to 28 in copper, TiN and AuAl₂, and in an earlier test by 38 in VN."}, "notes": ["The spectrum is that of independent particles, without local fields or spin–orbit coupling. The free electrons' damping isn't calculated, but taken as 0.1 eV. The transitions between bands are smeared by 0.1 eV, and their lifetimes, which would smooth peaks and dips, are left out.", "A reflectance is a flat surface's at normal incidence, and the colour is that of its mirror reflection in daylight. They and ε are means over polarisations. The film is free-standing and has that mean ε, and the sunlight is AM1.5G. The sphere is far smaller than the wavelength, and a value for a range is a mean over photon energy.", "The lowest plasmon is taken as the first energy at which ε₁ rises through zero with an ε₂ under 2, or under 5 if that zero is sharp. The strongest peak of energy loss can lie far higher. Over 8 eV ε₁ often grazes zero, so the plasmon can be many eV wide, and another zero could have counted. Its energy hasn't been tested against measurement."], "structure": {"cell": {"a": 3.868, "c": 3.969}, "sites": [["Ta", "1a", 0, 0, 0], ["Zn", "2e", 0, 0.5, 0.5], ["Ga", "1c", 0.5, 0.5, 0]], "relaxed_in": "r²SCAN", "starting_structure": "a calculated one from the Open Quantum Materials Database"}, "values": {"unscreened_plasma_energy_of_free_electrons_eV": 5.37, "least_unscreened_plasma_energy_over_polarisations_eV": 5.17, "polarisation_of_plasmon_and_onset": "none, as they are those of the mean ε", "lowest_plasmon_eV": 16.41, "interband_onset_eV": null, "reflectance_percent": {"450 nm": 50, "550 nm": 46, "633 nm": 43, "650 nm": 43}, "permittivity_at_633_nm": {"ε1": 9.6, "ε2": 14}, "interband_ε2": {"0.5 eV": 14, "0.75 eV": 13, "1 eV": 10, "1.25 eV": 10, "1.5 eV": 12, "2 eV": 14, "3 eV": 17, "5 eV": 13}, "colour_CIELAB": {"L*": 74, "a*": -3, "b*": -4, "C*": 5}, "sunlight_absorbed_by_an_opaque_piece_percent": 49, "daylight_through_a_10_nm_film_percent": 25, "width_of_hyperbolic_range_eV": 0.0, "absorption_of_a_small_sphere_in_water_um2_per_um3": {"400 to 700 nm": 11, "700 to 1350 nm": 8.2}, "mean_interband_ε2_from_800_to_2500_nm": 12}, "ground_state": {"method": "r²SCAN", "program": "dft", "energy_above_hull_meV_per_atom": 0, "magnetic_order": "none"}, "notes_on_the_results": {"notes": ["The free electrons' plasma energy is 5.37 eV (5.5 across c and 5.2 along c). The mean ε₁ first rises through zero at 1.22 eV, but with an ε₂ of 11 that is too damped to count as a plasmon. The lowest zero that is sharp, or has little loss, is the plasmon at 16.41 eV.", "Up to 8 eV, the mean ε₂ of the transitions between bands has local peaks of 15 at 0.6 eV, 21 at 2.5 eV and 15 at 5.6 eV. It is already over 1 at 0.3 eV, the lowest energy that is looked at, so no onset is given. A clear window, in which it stays under 1 just above the plasmon, is looked for only where the plasmon lies under 5 eV.", "At 633 nm, depending on the polarisation, it reflects 45% across c and 40% along c, a contrast of 5 points.", "Between 0.5 and 5 eV, a small sphere of it in water absorbs with its most prominent peak at 1.20 eV, where its cross-section for each volume is 11 μm² per μm³ and ε is −2.1 + 9.5i for the polarisation that absorbs most. By 5 eV that cross-section has risen further, to 34. The sphere's plasmon needs ε₁ near −3.5 and a small ε₂.", "From 1.21 eV to 1.26 eV, ε₁ is negative for one polarisation and positive for another. But to count as hyperbolic it has to be larger in size than ε₂ in both, and no such range is 0.05 eV wide. Within that stretch it comes nearest at 1.24 eV, where ε is 1.2 + 13i across c and −0.83 + 9.1i along c."]}, "run_times": {"this_property": ["r²SCAN single point with independent-particle optics (4 atoms, 972 k-points, 24 empty bands): 3.4 min on 4 vCPUs (Intel Xeon 6975P-C)."]}}